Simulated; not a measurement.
{"formula": "TiNbN2", "space_group": "P4/mmm", "property": "core-level shift in X-ray photoemission", "of": {"line": "Ti 2p", "reference": "titanium, in space group 194"}, "method": {"name": "r²SCAN without spin–orbit coupling, with a core electron lifted to the Fermi level on one atom in a supercell of 64 atoms, and the valence electrons relaxed (ΔSCF). Our own script subtracts the reference crystal's result", "program": "VASP 6.6.1", "known_error": "In our tests on 43 lines of metals it missed the measured shifts by 0.3 eV on average, and Pd's and Pt's in intermetallics were about 0.6 too high."}, "notes": ["A positive shift is a higher binding energy than the reference's. The initial-state part is from the level's depth in the ground state, and the screening part is positive where the hole is screened less well than in the reference. Satellites, vibrations and surfaces are left out.", "The level's depth is from the crystal's own cell, and the screening part from two runs of the supercell with the same settings, with the hole and without. There the hole's atom is a species of its own, and the others may have softer PAW files.", "The reference was calculated at its measured structure."], "caution": "The crystal's structure or ground state is in some doubt; see the notes after the results.", "values": {"binding_energy_from_the_fermi_level_eV": 454.74, "binding_energy_shift_eV": 0.94, "initial_state_part_eV": 1.17, "screening_part_eV": -0.23, "counted_from": "the Fermi level", "reference_counted_from": "the Fermi level"}, "structure": {"cell": {"a": 3.066, "c": 4.324}, "sites": [["Ti", "1a", 0, 0, 0], ["Nb", "1d", 0.5, 0.5, 0.5], ["N", "1b", 0, 0, 0.5], ["N", "1c", 0.5, 0.5, 0]], "relaxed_in": "r²SCAN", "starting_structure": "an ordered model of a disordered alloy, made by putting other elements into a structure from the Materials Project or the Crystallography Open Database and relaxing it with the learned potential PET-OMat"}, "ground_state": {"method": "r²SCAN", "program": "our DFT code", "energy_above_hull_meV_per_atom": 119, "magnetic_order": "none"}, "notes_on_the_results": {"notes": ["The remaining notes are on the crystal's structure and ground state.", "Another structure of this formula, one from the Materials Project in space group R-3m, lies 20 meV per atom below the crystal."]}, "run_times": {"this_property": ["VASP, r²SCAN ground state with its core levels, 2 runs: 37 s (2 atoms, 6,776 k-points) and 66 s (4 atoms, 4,950 k-points) on 16 vCPUs (AMD EPYC).", "VASP, r²SCAN ΔSCF core-level binding energy from a ground state and a core-hole run, 2 runs: 8.3 min (36 atoms, 4×4×4 k-mesh) and 9.4 min (64 atoms, 32 k-points) on 16 vCPUs.", "Together these used 5.2 vCPU-hours.", "Its runs, timed or not, include those on its reference."]}}